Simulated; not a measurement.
{"formula": "Cs2YbBr2F2", "space_group": "I4/mmm", "property": "refractive index and optical absorption", "method": {"name": "r²SCAN with spin–orbit coupling, by independent particles, with the shift that would give HSE06's gap without the coupling, and without excitons, local fields or phonons", "program": "dft"}, "notes": ["Optical spectrum by independent particles, in the DFT code with r²SCAN and spin–orbit coupling, on the structure that r²SCAN+rVV10 relaxed, without excitons, local fields or phonons. Each transition is smeared by 0.1 eV, which limits how well an onset is placed.", "The remaining notes are on the crystal's structure and ground state.", "r²SCAN binds trivalent Yb too weakly, by about 0.6 eV for each Yb atom beyond its usual error, and divalent YbCl₂ by 0.4, in our tests against measurement.", "r²SCAN puts ytterbium's filled 4f states too high, so the real gap may be much wider than r²SCAN's.", "The ground state's two gaps alone don't show whether spin–orbit coupling has inverted the bands.", "With spin–orbit coupling a gap in r²SCAN+rVV10 is usually too narrow, unless the bands are inverted, so it needn't be nearer the real one than the gap without."], "caution": "Some of these results are doubtful; see the notes after them.", "values": {"refractive_index_at_589_nm": null, "onset_of_direct_absorption_at_1_per_μm_eV": null}, "structure": {"cell": {"a": 4.787, "c": 17.264}, "sites": [["Cs", "4e", 0, 0, 0.3763], ["Yb", "2a", 0, 0, 0], ["Br", "4e", 0, 0, 0.1672], ["F", "4c", 0, 0.5, 0]], "relaxed_in": "r²SCAN+rVV10", "starting_structure": "a calculated one from the Open Quantum Materials Database"}, "ground_state": {"method": "r²SCAN+rVV10", "program": "dft", "energy_above_hull_meV_per_atom": 117, "magnetic_order": "none"}, "notes_on_the_results": {"notes": ["Since the unshifted direct gap with the coupling is so narrow, none of the figures in these notes is given as a value.", "Every transition is moved up by 2.22 eV, which without the coupling would make the least direct gap 2.91 eV, as in HSE06. The coupling narrows r²SCAN's least direct gap by 0.55 eV, to 0.14 eV, which the shift makes 2.36 eV. The band gap is taken as 2.36 eV too, since the change in r²SCAN's would leave the one in HSE06 at 2.37 eV, above that direct gap.", "Averaged over polarisations, absorption reaches 1 per μm (10⁴ cm⁻¹) at 3.49 eV, which is 1.13 eV above the band gap of 2.36 eV, and 10 per μm at 3.70 eV. At 589 nm (2.10 eV) there is none. Direct absorption that is under 1 per μm, but can still matter in a thick piece, begins at the least direct gap of 2.36 eV.", "Some polarisation reaches 1 per μm at 3.42 eV, and at 3.56 eV all of them do, a spread of 0.14 eV. By axis, it is first reached at 3.56 eV across c and 3.42 eV along c.", "Up to 9 eV, the mean ε₂, smoothed by 0.1 eV, has peaks of 1.0 at 3.8 eV and 0.52 at 5.2 eV.", "With the ions held, the mean permittivity is 2.81 in the static limit, for a long-wave index of 1.68 and a birefringence of 0.052. At 589 nm the mean refractive index is 1.71 (1.69 across c and 1.75 along c), with a birefringence of 0.065. The mean index rises by 0.0335 from 656 to 486 nm, for an Abbe number of 21.2, which doesn't count, since the crystal absorbs at or near those wavelengths.", "Sunlight (AM1.5G) offers 8.1 mA/cm² above the band gap of 2.36 eV, of which a film 500 nm thick on a mirror, with no reflection at its front, absorbs 2.7. With only the radiative loss of a perfect absorber with that gap, the film's efficiency would be 5.1%.", "Without the coupling, by the same functional and shift, absorption would reach 1 per μm at 4.04 eV, which is 1.13 eV above its band gap of 2.91 eV; the spread between polarisations would be 0.15 eV; the index at 589 nm would be 1.69; the Abbe number would be 32.3; the film's efficiency would be 1.0%.", "The shift exceeds the unshifted direct gap with the coupling, so the strength of the absorption near the edge is uncertain. With the coupling the unshifted direct gap is under 0.15 eV. In this sum one k-point at so narrow a gap stands for its whole cell of the mesh, or is missed, so the absorption near the edge and the permittivity can be out several times over. r²SCAN misplaces the f levels of Yb, so the transitions from or to them are unreliable."], "on_the_method": {"known_error": "Our tests don't cover a spectrum that fails its checks."}}, "run_times": {"this_property": ["r²SCAN single point, 2 runs (7 atoms): 11 s (75 k-points) and 15 s (243 k-points) on 4 vCPUs (Intel Xeon).", "r²SCAN single point with band energies, 2 runs (7 atoms, 147 k-points): 9 s (bands at 3 k-points) and 21 s (bands at 65 k-points) on 4 vCPUs (Intel Xeon).", "HSE06 single point with band energies (7 atoms, 72 k-points, bands at 1 k-point): 36 s on 16 vCPUs (Intel Xeon).", "r²SCAN+SOC single point with band energies (7 atoms, 72 k-points, with a search for the band edges over many further k-points): 5 s on 16 vCPUs (AMD EPYC).", "r²SCAN+SOC single point with independent-particle optics (7 atoms, 147 k-points, 9,408-point k-mesh for the optics, 82 empty bands): 22 min on 16 vCPUs (AMD EPYC).", "r²SCAN single point with independent-particle optics (7 atoms, 147 k-points, 9,408-point k-mesh for the optics, 76 bands): 58 s on 16 vCPUs (Intel Xeon).", "r²SCAN single point with independent-particle optics (7 atoms, 243 k-points, 76 bands, k·p interpolation between the k-points): 40 s on 4 vCPUs (Intel Xeon).", "Together these used 6.3 vCPU-hours."]}}